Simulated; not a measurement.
{"formula": "MnFe2AuN", "space_group": "P4/mmm", "property": "electric field gradients and quadrupole couplings", "method": {"name": "r²SCAN", "program": "dft", "known_error": "These runs use the DFT code's usual PAW data, as the ground state did."}, "notes": ["The gradients are for atoms at rest. Vzz is the tensor's principal value of largest size. A coupling is the size of eQVzz/h, for the isotope's tabulated quadrupole moment Q (Stone, IAEA, INDC(NDS)-0833, 2021).", "Spin–orbit coupling is left out, which can move the gradients at and beside Au. In our tests it moved some heavy elements' by next to nothing, and Bi's in Bi₂Se₃ by over half.", "The gradients are those of the magnetic state, whose order, uneven filling of the orbitals or slight distortion can give a site a gradient or an asymmetry that the structure's symmetry forbids. Where it makes a site's atoms differ, the largest is given. An NQR line leaves out the hyperfine field of that order, which would split it.", "The remaining notes are on the crystal's structure and ground state.", "r²SCAN can give a metal moments that are too large, or that the real one lacks, and can choose the wrong order."], "caution": "Some of these results are doubtful; see the notes after them.", "structure": {"cell": {"a": 3.85, "c": 4.076}, "sites": [["Mn", "1a", 0, 0, 0], ["Fe", "2e", 0, 0.5, 0.5], ["Au", "1c", 0.5, 0.5, 0], ["N", "1b", 0, 0, 0.5]], "relaxed_in": "r²SCAN", "starting_structure": "a calculated one from the Open Quantum Materials Database"}, "values": {"sites": {"Mn": {"Vzz_1e21_V_per_m2": -3.46, "asymmetry": 0.0, "isotope": "55Mn", "quadrupole_coupling_size_MHz": 27.6, "highest_NQR_line_MHz": 8.29}, "Fe": {"Vzz_1e21_V_per_m2": -2.28, "asymmetry": 0.64}, "Au": {"Vzz_1e21_V_per_m2": -0.86, "asymmetry": 0.0, "Vzz_axis": "along c", "isotope": "197Au", "quadrupole_coupling_size_MHz": 11.3, "highest_NQR_line_MHz": 5.66}, "N": {"Vzz_1e21_V_per_m2": 0.71, "asymmetry": 0.0, "isotope": "14N", "quadrupole_coupling_size_MHz": 0.353, "highest_NQR_line_MHz": 0.264}}}, "ground_state": {"method": "r²SCAN", "program": "dft", "energy_above_hull_meV_per_atom": 34, "magnetic_order": "ferromagnetic"}, "notes_on_the_results": {"notes": ["At Au, a coarser mesh of k-points changes the gradient by 8%.", "By Löwdin's projections in the DFT code, Au's d orbitals hold 9.68 electrons, and dxy + dx²−y² − (dxz + dyz)/2 − dz² is −0.01, with z along the axis of Vzz. These counts move charge from anions to cations, so they compare only between sites with like neighbours, and to about 0.03 electron. A positive imbalance makes Vzz more positive, but uneven p orbitals, which aren't counted, often outweigh it.", "The gradient at Au is less sure than the known error says. Those of linear gold(I) were 11 to 38% too small, and those of square-planar gold(III) up to 1.9 mm/s off, most of all where the measured one is near zero.", "At Mn, Fe and N, a coarser mesh of k-points may change the gradient by up to a quarter, or by 0.04 × 10²¹ V/m² where it is small."]}, "run_times": {"this_property": ["r²SCAN single point with electric field gradients (5 atoms, 6,300 k-points, spin-polarised): 84 s on 4 vCPUs (Intel Xeon).", "r²SCAN single point with electric field gradients on a coarser k-mesh as a check (5 atoms, 3,042 k-points, spin-polarised): 2.0 min on 4 vCPUs (Intel Xeon).", "r²SCAN single point (5 atoms, 1,458 k-points, spin-polarised): 50 s on 4 vCPUs (AMD EPYC).", "Together these used 17 vCPU-minutes."]}}